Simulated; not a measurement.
{"formula": "Cs3CdH5", "space_group": "I4/mcm", "property": "spin–orbit splittings at the band edges", "method": {"name": "r²SCAN with spin–orbit coupling", "program": "dft", "known_error": "In our tests on 11 semiconductors with no atom heavier than tellurium, r²SCAN's split-off energies were typically 5% under the measured ones (in Carrier and Wei, arXiv:cond-mat/0403409), while its gaps are usually too narrow, and its spin splittings have had only one test against measurement (Sakano et al., arXiv:1205.3005)."}, "notes": ["The bands, and so the gap, were made self-consistent with spin–orbit coupling, with no atom moved.", "The crystal has an inversion, which with time reversal keeps every level twofold, so no band's spins are split.", "The remaining notes are on the crystal's structure and ground state.", "The gap in r²SCAN is typically 20 to 30% too narrow, by our tests."], "values": {"r²SCAN_gap_without_the_coupling_eV": 3.06, "r²SCAN_gap_with_the_coupling_eV": 3.06, "valence_top_at": "Γ", "conduction_bottom_at": "Γ", "valence_spin_splitting_meV": 0, "valence_spin_splitting_coefficient_α_eV_Å": 0, "conduction_spin_splitting_meV": 0, "conduction_spin_splitting_coefficient_α_eV_Å": 0}, "structure": {"cell": {"a": 8.376, "c": 12.7}, "sites": [["Cs", "4a", 0, 0, 0.25], ["Cs", "8h", 0.1797, 0.6797, 0], ["Cd", "4b", 0, 0.5, 0.25], ["H", "4c", 0, 0, 0], ["H", "16l", 0.1243, 0.6243, 0.3365]], "relaxed_in": "r²SCAN", "starting_structure": "a calculated one from the Materials Project"}, "ground_state": {"method": "r²SCAN", "program": "dft", "energy_above_hull_meV_per_atom": 0, "magnetic_order": "none"}, "notes_on_the_results": {"notes": ["Without the coupling, neither edge is a threefold level that lies clear of the other bands, so no split-off energy is given."]}, "run_times": {"this_property": ["r²SCAN+SOC single point with band energies (18 atoms, 3×3×3 k-mesh, with a search for the band edges over many further k-points): 10 s on 16 vCPUs (AMD EPYC)."]}}